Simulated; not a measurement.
{"formula": "CrRuRh4", "space_group": "C2/m", "property": "orbital make-up of the electronic states", "method": {"name": "r²SCAN, with Löwdin's projections of the states", "program": "our DFT code", "known_error": "In our tests on 61 crystals, our DFT code and VASP agreed within 0.05 eV on a centre and 1 point on a share nine times in ten, but another choice of orbitals often changes a share by 10 to 60% of itself, and typically moves a centre by 0.1 eV, or by 0.3 for an early metal's d and 0.7 for a metal's p."}, "notes": ["Our DFT code projects the states on free atoms' orbitals, made orthogonal by Löwdin's method, and our own script averages over energy, so counts and shares are approximate.", "A shell's centre is the mean energy of the middle 80% of its filled states, over all its element's atoms, and its marks are the means around their 10% and 90% points. Its count includes its share of the bonds, so a formally empty shell has one too.", "Energies are from the Fermi level, and states are counted down to −12 eV, or −17 for Cr 3d. A shell may have gaps between its marks, so its centre is a mean and needn't be a level. Weight in a distant band can pull a mark far out, and the centre too.", "Densities of states are of both spins, and are converged to about 5%, except beside narrow peaks and in dips. Those at the Fermi level are averaged over about 0.1 eV, so beside a steep edge they take in its tail.", "The rest of the states lies in shells that aren't named, such as most elements' outer s, or in no orbital, as between the atoms. Most metals' empty p shells aren't projected on, so their neighbours' counts and shares take in part of that weight.", "The remaining notes are on the crystal's structure and ground state.", "r²SCAN puts the magnetic metals Cr, Fe and Co too low in energy beside many of their compounds, so one that has been made can seem unstable, most of all where that element is among its competing phases.", "r²SCAN can give a metal moments that are too large, or that the real one lacks, and can choose the wrong order."], "values": {"filled_shells": {"Cr 3d": {"electrons_per_atom": 4.9, "centre_eV": -2.29, "lower_mark_eV": -4.9, "upper_mark_eV": -0.5}, "Ru 4d": {"electrons_per_atom": 7.2, "centre_eV": -3.0, "lower_mark_eV": -5.4, "upper_mark_eV": -0.7}, "Rh 4d": {"electrons_per_atom": 8.2, "centre_eV": -3.08, "lower_mark_eV": -5.3, "upper_mark_eV": -0.7}}, "states_at_the_fermi_level_per_eV_per_atom": 0.9, "mean_states_per_eV_per_atom_in_ranges_from_the_fermi_level": {"−1.5 to 0 eV": 1.27, "−0.3 to 0 eV": 1.0, "0 to 0.3 eV": 0.95, "0 to 1.5 eV": 1.02}, "shares_at_the_fermi_level_percent": {"Rh 4d": 61, "Ru 4d": 17, "Cr 3d": 14, "the rest": 8}, "states_at_the_fermi_level_per_eV_per_atom_of_its_element": {"Cr 3d": 0.78, "Ru 4d": 0.93, "Rh 4d": 0.82}}, "structure": {"cell": {"a": 4.624, "b": 8.094, "c": 4.627, "beta": 109.34}, "sites": [["Cr", "2a", 0, 0, 0], ["Ru", "2d", 0, 0.5, 0.5], ["Rh", "4g", 0, 0.3371, 0], ["Rh", "4h", 0, 0.1654, 0.5]], "relaxed_in": "r²SCAN", "starting_structure": "a calculated one from the Alexandria database"}, "ground_state": {"method": "r²SCAN", "program": "our DFT code", "energy_above_hull_meV_per_atom": 58, "magnetic_order": "ferromagnetic"}, "notes_on_the_results": {"notes": ["Within 1.5 eV of the Fermi level the density of states, per eV and atom and averaged over about 0.1 eV, is highest (1.47) at −1.00 eV. Within 1.5 eV of the Fermi level it is lowest (0.73) at the upper end of that range."]}, "run_times": {"this_property": ["Our DFT code, r²SCAN single point with density of states (6 atoms, 648 k-points, 4,335-point k-mesh for the density of states, spin-polarised): 39 s on 16 vCPUs (AMD EPYC)."]}}